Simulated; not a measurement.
{"step": "Al(CH3)3Cl* → Al(CH3)3* + Cl*", "face": "RuAl(100)", "about": "Part of a network of reactions for the thermal atomic layer deposition of RuAl on itself. The slab was cut from the crystal at rev-vdW-DF2's lattice (a = 2.993 Å), and is 8.8 Å thick, with its lowest 57% of atoms held and Al outermost. In rev-vdW-DF2 it had the lowest surface energy of 8 endings of 5 low-index faces that aren't polar, each in its smallest cell, at chemical potentials midway between those of the film's equilibria with its two neighbouring solids. In rev-vdW-DF2's tests of this slab with Cl, CO and an adatom, a finer k-mesh than the energies' moved an energy of adsorption by up to 0.02 eV (0.9%), a wider cell (where the site was the same) by 0.02 eV (0.9%), and more held layers by 0.02 eV (1.2%), where the percentages are of those energies' mean size.", "method": "Plane-wave PAW DFT in our DFT code. rev-vdW-DF2 made the structures and vibrations, from starts that learned potentials proposed, and r²SCAN+rVV10, optB88-vdW and RPBE are single points on those structures. optB88-vdW is close kin to rev-vdW-DF2, so their agreement shows little, and RPBE has no dispersion, so it binds large fragments too weakly. A star marks what is adsorbed. Each fragment is alone in its cell on a clean face, where a film that grows is crowded and rough. Energies are electronic, with no zero-point energy unless they say so. The slab is Al48Ru36, with its lowest 48 atoms held, in a cell of 1.07 nm² by 25 Å, with a dipole correction. Its k-mesh is 2×2 shifted for structures and 3×3 for energies, which are extrapolated from a Gaussian smearing of 0.2 eV. Each energy had a search for lower electronic states. rev-vdW-DF2's also tested for a magnet, and the other methods have spin only where it found one. Wavenumbers are with the slab held still, so by the reduced mass the stretch of a bond to one of its atoms is too low, by up to about half where that atom is much the lighter. Reactants and products are each at their lowest found, and apart, from runs that aren't among those timed here. For a metal complex that any cycle doses, a whole silane, H2, O2, O3 and N2O, that is only among the forms in which it lands from the gas. Atoms count as bonded within 1.22 times the sum of their covalent radii plus 0.1 Å, and hollows of different stacking aren't told apart.", "search": "The learned potential PET-MAD began 18 scans and 40 guesses with the bonds half made, and refined the lowest, which it also tried at 24 other places. Another learned potential climbed from 32 copies of the lowest tops. DFT tried 3 of the lowest paths, and a lower one may exist. Moves between sites and conformers are taken to be faster than the step. One calculator jumped between all these structures, which is the likely cause of any warning on its trajectory's energy.", "known_errors": ["Against 15 barriers of small molecules on Ru, Rh, Ir and NiAl, derived from measurements (three are those of functionals that match molecular beams, one of them RPBE), the mean absolute error was 0.41 eV (46% of the mean size) in rev-vdW-DF2, 0.50 (55%) in r²SCAN+rVV10, 0.35 (39%) in optB88-vdW and 0.16 (18%) in RPBE. On average rev-vdW-DF2 put the 7 from the gas 0.56 eV (77%) too low, the 5 splittings on the surface 0.29 eV (31%) too low and the 3 recombinations 0.28 eV (22%) too high. In rev-vdW-DF2, 29 differences between them of over 0.2 eV (0.87 on average) were 58% off, and 86% had the right sign. So rev-vdW-DF2 missed our pass mark (0.2 eV and 25%, with differences under 50% off and 85% right in sign). RPBE met it. Trends between faces are barely tested. No measured case had a halogen, a precursor or a large ligand, or was on Mo or a silicide.", "In all 26 whole reactions that were checked against tabulated enthalpies (of metal halides, carbonyls and RuO₄), all four methods put the way from the gaseous precursor to the film too far uphill, by a mean 1.6 to 1.9 eV a molecule (47% to 57% of the mean size). Their spread doesn't show this error, and how it's shared among the steps is unknown.", "A random 162 steps were searched again on PET-MAD alone, about three times as hard and from another seed. In rev-vdW-DF2 its top was over 0.1 eV lower (about 14% of a typical barrier) in 24, and that much higher in 11. Only 10 of the lower ones were converged saddles that lead to the products, and those were at most 0.5 eV lower.", "As a test of the program alone, VASP made r²SCAN+rVV10 single points on the same structures for 1099 steps of smaller fragments without spin. Its barriers differed from our DFT code's by a mean 0.004 eV (0.6% of their mean size), and by at most 0.03."], "outcome": "The top is a saddle that was converged on DFT's forces, with a negative curvature along its mode. DFT relaxations from its two sides gave the structures before and after it. Those could stop at 0.05 eV/Å, so either may be a shelf and no true minimum.", "top_above_the_reactants_eV": {"rev-vdW-DF2": 0.04, "r²SCAN+rVV10": 0.08, "optB88-vdW": 0.01, "RPBE": -0.02, "range": "0.10 eV, of values near zero (0.07 eV without RPBE)"}, "rates": {"about": "By transition-state theory, at kT/h over the highest in free energy of the top and the two sides, with no tunnelling, diffusion or count of equivalent paths. Where two fragments meet, a constant is per site, and is to be multiplied by both coverages. The adsorbate's atoms vibrate harmonically on a rigid slab, with imaginary modes and those under 50 cm⁻¹ raised to that, which understates the entropy of what is loosely bound.", "°C": [200, 300, 400], "forward": {"rev-vdW-DF2_zero_point_change_to_the_top_eV": 0.0, "rev-vdW-DF2_prefactor_over_the_top_at_300_°C_per_s": "3.1e+12", "log10_rate_constant_per_s": {"rev-vdW-DF2": [12.1, 12.2, 12.3], "r²SCAN+rVV10": [11.7, 11.9, 12.0], "optB88-vdW": [12.4, 12.4, 12.4], "RPBE": [12.7, 12.7, 12.7], "range": [1.0, 0.8, 0.7], "range_without_RPBE": [0.7, 0.5, 0.4]}}, "backward": {"rev-vdW-DF2_zero_point_change_to_the_top_eV": 0.0, "rev-vdW-DF2_prefactor_over_the_top_at_300_°C_per_s": "8.0e+11", "log10_rate_constant_per_s": {"rev-vdW-DF2": [10.7, 10.9, 11.1], "r²SCAN+rVV10": [10.8, 11.0, 11.1], "optB88-vdW": [10.6, 10.8, 11.0], "RPBE": [8.8, 9.3, 9.7], "range": [2.0, 1.7, 1.4], "range_without_RPBE": [0.2, 0.2, 0.1]}}}, "in_rev-vdW-DF2": {"apart": {"Al(CH3)3Cl*": "Al to 4 Al and 1 Ru; C to 1 Al (×3); Cl to 1 Al", "Al(CH3)3*": "Al to 4 Al and 1 Ru; C to 1 Al (×2)", "Cl*": "Cl to 1 Al"}, "along_the_path": {"before": {"eV_against_the_top_on_the_structures_mesh": -0.04, "parting_Al1–Cl14_Å": 2.81, "bonded": "Al to 4 Al and 1 Ru; C to 1 Al (×2); Cl to 1 Al"}, "top": {"eV_against_the_top_on_the_structures_mesh": 0.0, "parting_Al1–Cl14_Å": 3.37, "bonded": "Al to 4 Al and 1 Ru; C to 1 Al (×2); Cl to 1 Al"}, "after": {"eV_against_the_top_on_the_structures_mesh": -0.2, "parting_Al1–Cl14_Å": 4.93, "bonded": "Al to 4 Al and 1 Ru; C to 1 Al (×2); Cl to 1 Al"}}, "at_the_top": {"bonds_to_the_slab_Å": {"Al1–Al(s)": [2.58, 2.65, 2.9, 2.99], "Al1–Ru(s)": [2.64], "C2–Al(s)": [2.2], "C10–Al(s)": [2.3], "Cl14–Al(s)": [2.34]}, "own_bonds_Å": {"Al1–C2": 2.19, "Al1–C6": 2.0, "Al1–C10": 2.12}, "bader_charge_e": -1.13, "bader_charges_e": {"Al1": 2.12, "C2": -0.85, "C6": -0.71, "C10": -0.86, "Cl14": -0.85}, "work_function_eV": {"clean": 3.36, "with_it": 3.75}, "d_band_centre_of_the_bonded_atoms_when_clean_eV": -1.24, "largest_move_of_a_slab_atom_Å": 0.38, "wavenumbers_cm-1": "26i 79 91 101 122 130 170 185 191 195 220 234 240 268 308 399 435 489 562 581 625 633 666 692 1183 1189 1209 1374 1378 1383 1391 1400 1403 2893 2903 2917 2947 2953 2964 3007 3012 3021", "structure_Å": "Al1 0.00 0.00 1.75; C2 -2.08 -0.25 2.37; H3 -2.50 0.74 2.64; H4 -1.58 -0.63 3.28; H5 -2.93 -0.94 2.25; C6 0.30 1.54 2.98; H7 -0.44 2.35 2.83; H8 0.16 1.20 4.02; H9 1.30 1.99 2.92; C10 0.61 -1.89 2.48; H11 -0.23 -2.55 2.75; H12 1.50 -2.52 2.32; H13 0.90 -1.33 3.39; Cl14 3.33 0.08 2.25; Ru(s) 0.23 0.14 -0.88; Al(s) 2.46 0.56 0.14; Al(s) -2.02 -0.29 0.17; Al(s) 0.68 -2.03 0.19; Al(s) -0.20 2.34 0.04"}}, "run_times": ["a search for a fragment's poses with the learned potential PET-MAD (98 atoms): 898 s on 16 vCPUs (AMD EPYC).", "a search for a step's saddles with the learned potential PET-MAD (98 atoms): 956 s on 16 vCPUs (AMD EPYC).", "rev-vdW-DF2 search for a saddle and its ends in our DFT code, with the learned potential PET-MAD choosing the steps, 2 runs (98 atoms): 427 to 840 s each on 16 vCPUs (AMD EPYC).", "rev-vdW-DF2 relaxation of a slab in our DFT code (84 atoms): 28 s on 16 vCPUs (AMD EPYC).", "rev-vdW-DF2 single point on a slab in our DFT code, with a search for lower electronic states, 3 runs (84 to 98 atoms): 19 to 278 s each on 16 vCPUs (AMD EPYC).", "r²SCAN+rVV10 single point on a slab in our DFT code, with a search for lower electronic states, 2 runs (84 to 98 atoms): 89 to 158 s each on 16 vCPUs (AMD EPYC).", "optB88-vdW single point on a slab in our DFT code, with a search for lower electronic states, 2 runs (84 to 98 atoms): 42 to 52 s each on 16 vCPUs (AMD EPYC).", "RPBE single point on a slab in our DFT code, with a search for lower electronic states, 2 runs (84 to 98 atoms): 21 to 38 s each on 16 vCPUs (AMD EPYC).", "searches for saddles and their ends with a learned potential, and not DFT (98 atoms): 51 s on one shared H100.", "rev-vdW-DF2 force constants of an adsorbate by finite differences in our DFT code, 3 runs (98 atoms): 302 to 515 s each on 16 vCPUs (AMD EPYC)."]}